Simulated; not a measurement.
{"formula": "LaCoNi2", "space_group": "R-3m", "property": "electric field gradients and quadrupole couplings", "method": {"name": "r²SCAN", "program": "our DFT code", "known_error": "In our tests on 74 crystals, none a known magnet or with a U, 83 quadrupole couplings lay typically 10% from the measured ones, but small ones can be far off, and in four salts with nearly degenerate d orbitals Fe's Mössbauer splittings were mostly 1.6 to 3 times too large."}, "notes": ["The gradients are for atoms at rest. Vzz is the tensor's principal value of largest size. A coupling is the size of eQVzz/h, for the isotope's tabulated quadrupole moment Q (Stone, IAEA, INDC(NDS)-0833, 2021).", "The gradient at Ni is less sure than the known error says. In our repeats of gradients over 0.3 × 10²¹ V/m² that passed our other checks, our DFT code's and VASP's sizes differed by over a quarter at 17 of 48 sites of Ni and 12 of 44 of Ir, against 4% of all others.", "The gradients are those of the magnetic state, whose order, uneven filling of the orbitals or slight distortion can give a site a gradient or an asymmetry that the structure's symmetry forbids. Where it makes a site's atoms differ, the largest is given. An NQR line leaves out the hyperfine field of that order, which would split it.", "The remaining notes are on the crystal's structure and ground state.", "r²SCAN puts the magnetic metals Cr, Fe and Co too low in energy beside many of their compounds, so one that has been made can seem unstable, most of all where that element is among its competing phases.", "r²SCAN can give a metal moments that are too large, or that the real one lacks, and can choose the wrong order."], "caution": "Some of these results are doubtful; see the notes after them.", "structure": {"cell": {"a": 4.075, "c": 14.691}, "sites": [["La", "3a", 0, 0, 0], ["Co", "3b", 0, 0, 0.5], ["Ni", "6c", 0, 0, 0.193]], "relaxed_in": "r²SCAN", "starting_structure": "a calculated one from the Alexandria database"}, "values": {"sites": {"La": {"Vzz_1e21_V_per_m2": -15.4, "asymmetry": 0.0, "isotope": "139La", "quadrupole_coupling_size_MHz": 76.6, "highest_NQR_line_MHz": 16.4}, "Co": {"Vzz_1e21_V_per_m2": 3.79, "asymmetry": 0.0, "Vzz_axis": "along c", "isotope": "59Co", "quadrupole_coupling_size_MHz": 38.5, "highest_NQR_line_MHz": 8.26}, "Ni": {"Vzz_1e21_V_per_m2": 4.39, "asymmetry": 0.0, "isotope": "61Ni", "quadrupole_coupling_size_MHz": 17.2, "highest_NQR_line_MHz": 8.59}}}, "ground_state": {"method": "r²SCAN", "program": "our DFT code", "energy_above_hull_meV_per_atom": 42, "magnetic_order": "antiferromagnetic"}, "notes_on_the_results": {"notes": ["By Löwdin's projections, Co's d orbitals hold 7.66 electrons, and dxy + dx²−y² − (dxz + dyz)/2 − dz² is −0.14, with z along the axis of Vzz. These counts move charge from anions to cations, so they compare only between sites with like neighbours, and to about 0.03 electron. A positive imbalance makes Vzz more positive, but uneven p orbitals, which aren't counted, often outweigh it.", "At La and Ni, a coarser mesh of k-points may change the gradient by up to a quarter, or by 0.04 × 10²¹ V/m² where it is small."]}, "run_times": {"this_property": ["Our DFT code, r²SCAN single point with electric field gradients, 2 runs (8 atoms, spin-polarised): 49 s (1,728 k-points) and 63 s (3,267 k-points) on 16 vCPUs (AMD EPYC).", "Our DFT code, r²SCAN single point (8 atoms, 722 k-points, spin-polarised): 44 s on 16 vCPUs (Intel Xeon).", "Together these used 42 vCPU-minutes."]}}